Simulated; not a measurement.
{"formula": "AgAlGe2O6", "space_group": "C2/c", "property": "electronic permittivity and Born charges", "method": {"name": "HSE06 perturbation theory, with the ions held, on the structure from r²SCAN", "program": "dft", "known_error": "In our tests of HSE06 on 19 crystals without moments, the electronic permittivity was typically 2% from the measured one, and at worst 35% too low."}, "notes": ["The indices and the reflectance, at normal incidence, hold well below the gap and above the vibrations, and the polarisability is by Clausius and Mossotti's relation. A single permittivity is a mean over directions, and the single index and the reflectance follow from the mean electronic permittivity. The principal indices are listed lowest first, and the birefringence is their spread.", "Tensors have x along a and y in the plane of a and b, and a Born tensor is that of the atom at its site's listed position, with a row for each direction of the field. An element's sites are numbered in the structure's order.", "The structure's stability wasn't tested in HSE06.", "The remaining notes are on the crystal's structure and ground state.", "r²SCAN puts Cu's and Ag's filled d levels too high, so such a compound's gap is typically 0.8 to 1.5 eV too narrow, and can close."], "structure": {"cell": {"a": 9.997, "b": 10.932, "c": 5.432, "beta": 112.04}, "sites": [["Ag", "4e", 0, 0.0978, 0.25], ["Al", "4e", 0, 0.7855, 0.25], ["Ge", "8f", 0.1907, 0.417, 0.1875], ["O", "8f", 0.0928, 0.2894, 0.045], ["O", "8f", 0.1233, 0.1125, 0.6932], ["O", "8f", 0.1537, 0.4577, 0.4688]], "relaxed_in": "r²SCAN", "starting_structure": "a calculated one from the Alexandria database"}, "values": {"electronic_permittivity": 2.93, "refractive_index": 1.71, "principal_refractive_indices": [1.689, 1.711, 1.738], "birefringence": 0.049, "reflectance_below_the_gap": 0.069, "electronic_polarisability_Å3_per_formula_unit": 12.9, "electronic_permittivity_tensor": [[2.85, 0, 0.01], [0, 2.93, 0], [0.01, 0, 3.02]], "born_charges_e": [{"site": "Ag", "mean": 1.28, "tensor": [[0.98, 0, 0.09], [0, 1.42, 0], [0.1, 0, 1.42]]}, {"site": "Al", "mean": 2.84, "tensor": [[2.65, 0, 0.11], [0, 2.96, 0], [0.01, 0, 2.92]]}, {"site": "Ge", "mean": 3.45, "tensor": [[3.49, 0.3, 0.06], [-0.14, 3.23, 0.41], [0.1, -0.12, 3.62]]}, {"site": "O1", "mean": -1.83, "tensor": [[-1.46, -0.59, -0.35], [-0.46, -2.18, -0.73], [-0.25, -0.54, -1.86]]}, {"site": "O2", "mean": -1.87, "tensor": [[-2.33, 0.33, -0.23], [0.4, -1.62, -0.06], [-0.3, 0.02, -1.66]]}, {"site": "O3", "mean": -1.8, "tensor": [[-1.51, 0.32, 0.42], [0.28, -1.63, -0.7], [0.4, -0.79, -2.27]]}]}, "ground_state": {"method": "r²SCAN", "program": "dft", "energy_above_hull_meV_per_atom": 75, "magnetic_order": "none"}, "run_times": {"this_property": ["HSE06 single point (20 atoms, 18 k-points): 28 s on 16 vCPUs (Intel Xeon).", "HSE06 DFPT permittivity and Born charges with their ground state (20 atoms, 18 k-points, further k-points of its own for the field's response): 2.4 min on 16 vCPUs (Intel Xeon).", "Together these used 46 vCPU-minutes."]}}